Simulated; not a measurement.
{"formula": "ZnBe3Se4", "space_group": "P-43m", "property": "point defect", "of": {"defect": "Se vacancy"}, "method": {"name": "DD-RSH-CAM supercell at one k-point, with the atoms held where r²SCAN left them after a search in PBEsol, and corrected for its size", "program": "VASP 6.6.1, with our DFT code for the band gap and the permittivities, and pydefect 0.10.1 for the correction", "known_error": "Seven anion vacancies' levels were 0.2 eV from measured ones on average."}, "notes": ["The remaining notes are on the crystal's structure and ground state.", "The gap in r²SCAN is typically 20 to 30% too narrow, by our tests."], "caution": "Some of these results are doubtful; see the notes after them.", "values": {"host_band_gap_eV": 4.0, "stable_charges": [2, 0, -1, -2], "further_charges_may_be_stable": true, "transition_levels": [{"charges": "+2/0", "above_valence_band_eV": 1.86, "below_conduction_band_eV": 2.14}, {"charges": "0/-1", "above_valence_band_eV": 3.38, "below_conduction_band_eV": 0.61}, {"charges": "-1/-2", "above_valence_band_eV": 3.71, "below_conduction_band_eV": 0.29}]}, "structure": {"cell": {"a": 5.293}, "sites": [["Zn", "1a", 0, 0, 0], ["Be", "3c", 0, 0.5, 0.5], ["Se", "4e", 0.2618, 0.2618, 0.2618]], "relaxed_in": "r²SCAN", "starting_structure": "a calculated one, made by putting other elements into a structure from the Materials Project or the Crystallography Open Database and relaxing it with the learned potential PET-OMat"}, "ground_state": {"method": "r²SCAN", "program": "our DFT code", "energy_above_hull_meV_per_atom": 25, "magnetic_order": "none"}, "notes_on_the_results": {"notes": ["Charges from +2 to −4 were calculated, in a supercell of 64 atoms whose images lie 10.6 Å apart. There, at one mean-value k-point, away from Γ, VASP relaxed 22 defect structures with PBEsol, and then, with r²SCAN, the best at each charge that the defect held. A relaxation stops, often at its first step in the second functional, once it is predicted to gain under 4 meV more in the first or 8 meV in the second, and that gain is counted. One that runs out of steps may have up to 50 meV left. The size correction (after Kumagai and Oba) uses a static permittivity of 8.1.", "VASP then ran DD-RSH-CAM on six of the defect's structures and on the perfect cell, with the atoms held. Those are the states that were stable in r²SCAN or might become so, and the hybrid hasn't tested any other charge. The valence-band top is the perfect cell's highest level, moved by r²SCAN's step from its k-point to the true top, and the gap of 4.0 eV is DD-RSH-CAM's by our DFT code. DD-RSH-CAM's share of exact exchange falls from 100% at short range to 17% at long range, which is the inverse of the crystal's electronic permittivity, and is half way between at 0.4 Å.", "As the Fermi level rises through the gap, the defect's charge goes from +2 to 0, then −1, then −2. (+2/0) lies 1.86 eV above the valence-band top and 2.14 eV below the conduction-band bottom. It takes more than one electron at once (negative U), and there the charge +1 lies 0.20 eV higher. (0/−1) lies 3.38 eV above the valence-band top and 0.61 eV below the conduction-band bottom. (−1/−2) lies 3.71 eV above the valence-band top and 0.29 eV below the conduction-band bottom.", "Counting from the valence-band top, the study from r²SCAN's energies, in HSE06's gap of 3.6 eV, has (+2/0) at 1.44 eV; (0/−1) at 2.81 eV; (−1/−2) at 3.20 eV. That puts (+2/0) 2.12 eV, (0/−1) 0.75 eV and (−1/−2) 0.36 eV below HSE06's conduction-band bottom.", "At a charge of +2, its 3 nearest Be (at first 2.26 Å away) move about 0.55 Å outwards, and its nearest Zn (at first 2.40 Å away) moves about 0.45 Å outwards. At a charge of 0, one Zn atom nearby moves 1.1 Å towards the site, and then has 1 Be at 2.61 Å and 3 Se at 2.66 to 2.85 Å. At a charge of −1, with one unpaired electron and 77% of the atoms' spin on two Be and one Zn, one Zn atom nearby moves 1.7 Å towards the site, and then has 3 Be at 2.43 to 2.91 Å. At a charge of −2, one Zn atom nearby moves 2.2 Å, into the empty site, and then has 3 Be at 2.18 to 2.38 Å.", "At a charge of −3, DD-RSH-CAM leaves a force of 1.0 eV/Å, net of any in the perfect cell, on an atom of a localised state that misses being stable by 0.31 eV, so that state might gain up to some tenths of an eV by relaxing.", "That near the conduction-band bottom, and at so high a charge, (−1/−2) may not lie in the gap at all, given the error of the correction for the cell's size.", "At a charge of −2 it has in effect become Zn on Se's site beside a vacancy of Zn. No barrier to that change was calculated, so a plain vacancy may persist, with other levels. Only the nearest neighbours are listed, so longer bonds may be left out.", "The study in r²SCAN has these doubts, which the hybrid hasn't tested. With the Fermi level at the conduction-band bottom, Zn on Se's site and a distant vacancy of Zn together cost 0.6 eV less, so there this vacancy may turn into such a pair."]}, "run_times": {"this_property": ["Our DFT code, r²SCAN DFPT permittivity and Born charges with their ground state (8 atoms, 54 k-points, further k-points of its own for the field's response): 15 s on 4 vCPUs (AMD EPYC).", "Our DFT code, RPA@r²SCAN dielectric matrix at one q-point with its ground state (8 atoms, 4 k-points, 1,331 empty bands, 150 eV screening cutoff): 11 s on 16 vCPUs (AMD EPYC).", "Our DFT code, DD-RSH-CAM single point (8 atoms, 32 k-points): 13 s on 16 vCPUs (AMD EPYC).", "Our DFT code, r²SCAN single point (8 atoms, 54 k-points): 6 s on 4 vCPUs (AMD EPYC).", "Our DFT code, HSE06 single point (8 atoms, 32 k-points): 10 s on 16 vCPUs (AMD EPYC).", "Our DFT code, r²SCAN single point with band energies (8 atoms, 128 k-points, bands at 4 k-points): 9 s on 4 vCPUs (AMD EPYC).", "Our DFT code, r²SCAN DFPT Γ-point phonons, permittivity and Born charges with their ground state (8 atoms, 54 k-points, further k-points of its own for the field's response): 44 s on 4 vCPUs (AMD EPYC).", "pydefect, finite-size charge corrections, 29 runs: 2 to 3 s each on 4 vCPUs (AMD EPYC), summing to 74 s.", "Its runs, timed or not, include those on the perfect crystal, and the semilocal search for the defect's structures."]}}